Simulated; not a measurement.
{"formula": "Rb3MnF7", "space_group": "P4/mbm", "property": "phonon spectrum", "method": {"name": "harmonic phonons by finite displacements in r²SCAN+U", "program": "Our DFT code for the forces and phonopy 4.13 for the interpolation, with our own scripts for the force constants and sums", "known_error": "In our tests of r²SCAN, 11 of 136 crystals with a measured structure had an imaginary mode, and in 7 crystals whose lowest mode was at 20i to 73i cm⁻¹, VASP's lay within 9 cm⁻¹ of it."}, "notes": ["The force constants are from frozen waves at 6 distinct wavevectors, on a superlattice that is at least 11 Å across.", "The LO–TO splitting is from Born charges and ε∞ found by perturbation theory in our DFT code with PBEsol+U, on the crystal as relaxed in PBEsol+U, with a U of 3.9 eV on Mn, so the longitudinal modes and the highest frequency are less sure than the rest.", "The optical frequencies at Γ are without the shift of the longitudinal modes.", "The zone's boundary is listed only where a wave doubles the cell.", "The dispersion's lines are in the reciprocal axes of the conventional cell, and run from Γ up to the wave that doubles the primitive cell. A point with * is interpolated, which is least sure for the lowest branches, and can make a real mode imaginary. At ζ = 0 the longitudinal modes have their shift for that direction.", "A negative frequency is an imaginary one.", "The remaining notes are on the crystal's structure and ground state.", "In our tests on five chlorides and bromides, the gap in r²SCAN with a U was up to 1.5 eV too narrow. We have tested no fluoride, whose gap may be several eV too narrow.", "r²SCAN+U can choose the wrong magnetic order, or give one to a crystal that really has none."], "caution": "Some of these results are doubtful; see the notes after them.", "structure": {"cell": {"a": 7.989, "c": 5.881}, "sites": [["Rb", "2a", 0, 0, 0], ["Rb", "4h", 0.1897, 0.6897, 0.5], ["Mn", "2d", 0, 0.5, 0], ["F", "2b", 0, 0, 0.5], ["F", "4g", 0.1601, 0.6601, 0], ["F", "8k", 0.3881, 0.8881, 0.2207]], "relaxed_in": "r²SCAN+U (U = 1.7 eV on Mn)", "starting_structure": "a measured one from the Crystallography Open Database"}, "values": {"has_imaginary_modes": true, "most_imaginary_frequency_cm-1": -24, "most_imaginary_at": "M", "highest_frequency_cm-1": 678, "optical_frequencies_at_gamma_cm-1": [49, 50, 50, 56, 59, 59, 59, 65, 75, 75, 75, 76, 77, 77, 92, 92, 92, 95, 95, 98, 104, 104, 109, 109, 111, 114, 114, 119, 130, 136, 136, 166, 166, 212, 215, 217, 217, 231, 242, 288, 296, 296, 298, 299, 300, 322, 322, 331, 331, 341, 344, 512, 512, 513, 526, 603, 604, 614, 614, 619, 619, 656, 656], "highest_longitudinal_frequency_at_gamma_cm-1": 670, "frequencies_at_zone_boundary_cm-1": {"M": [-24, -24, 38, 38, 54, 54, 57, 57, 66, 66, 70, 70, 75, 75, 76, 76, 82, 82, 91, 91, 101, 101, 102, 102, 111, 111, 116, 116, 117, 117, 121, 121, 136, 136, 185, 185, 213, 213, 218, 218, 236, 236, 289, 289, 296, 296, 300, 300, 326, 326, 331, 331, 342, 342, 512, 512, 522, 522, 603, 603, 614, 614, 619, 619, 673, 673], "A": [9, 9, 48, 48, 59, 59, 59, 59, 67, 67, 76, 76, 77, 77, 78, 78, 81, 81, 83, 83, 107, 107, 111, 111, 112, 112, 116, 116, 121, 121, 134, 134, 152, 152, 167, 167, 214, 214, 216, 216, 240, 240, 289, 289, 292, 292, 303, 303, 325, 325, 328, 328, 349, 349, 517, 517, 522, 522, 603, 603, 607, 607, 647, 647, 650, 650], "X": [31, 31, 40, 40, 45, 45, 60, 60, 64, 64, 67, 67, 77, 77, 78, 78, 80, 80, 92, 92, 93, 93, 96, 96, 106, 106, 112, 112, 120, 120, 124, 124, 151, 151, 175, 175, 213, 213, 218, 218, 236, 236, 292, 292, 296, 296, 298, 298, 326, 326, 332, 332, 342, 342, 512, 512, 518, 518, 603, 603, 619, 619, 636, 636, 662, 662], "R": [34, 34, 50, 50, 52, 52, 59, 59, 63, 63, 71, 71, 74, 74, 84, 84, 88, 88, 92, 92, 102, 102, 105, 105, 106, 106, 112, 112, 124, 124, 150, 150, 155, 155, 156, 156, 214, 214, 216, 216, 240, 240, 290, 290, 293, 293, 303, 303, 324, 324, 328, 328, 349, 349, 515, 515, 522, 522, 603, 603, 619, 619, 639, 639, 650, 650], "Z": [45, 48, 48, 55, 55, 56, 57, 57, 57, 64, 64, 68, 68, 76, 76, 77, 85, 85, 92, 96, 99, 99, 99, 105, 112, 112, 116, 116, 117, 132, 136, 136, 146, 163, 163, 175, 213, 215, 215, 215, 234, 245, 288, 291, 298, 300, 303, 303, 321, 321, 328, 328, 344, 353, 512, 521, 521, 523, 601, 604, 607, 607, 631, 642, 642, 678]}, "dispersion_cm-1": {"(ζ, 0, 0)": {"ζ = 0": [0, 0, 0, 49, 50, 53, 56, 59, 59, 64, 65, 75, 75, 75, 76, 77, 80, 92, 92, 92, 95, 95, 98, 104, 104, 109, 109, 111, 114, 119, 120, 130, 136, 163, 166, 184, 212, 215, 217, 218, 231, 242, 288, 296, 296, 298, 299, 300, 322, 322, 331, 333, 341, 344, 512, 512, 513, 526, 603, 604, 614, 619, 619, 656, 656, 661], "ζ = 1/4*": [23, 24, 28, 38, 45, 53, 57, 57, 65, 65, 69, 71, 76, 77, 77, 79, 79, 87, 88, 91, 92, 98, 99, 100, 101, 110, 111, 111, 117, 120, 120, 128, 141, 160, 169, 181, 212, 214, 218, 218, 232, 240, 289, 296, 296, 297, 298, 298, 324, 324, 331, 333, 341, 343, 512, 512, 515, 523, 603, 604, 619, 619, 621, 650, 659, 662], "ζ = 1/2": [31, 31, 40, 40, 45, 45, 60, 60, 64, 64, 67, 67, 77, 77, 78, 78, 80, 80, 92, 92, 93, 93, 96, 96, 106, 106, 112, 112, 120, 120, 124, 124, 151, 151, 175, 175, 213, 213, 218, 218, 236, 236, 292, 292, 296, 296, 298, 298, 326, 326, 332, 332, 342, 342, 512, 512, 518, 518, 603, 603, 619, 619, 636, 636, 662, 662]}, "(ζ, ζ, 0)": {"ζ = 0": [0, 0, 0, 49, 50, 53, 56, 59, 59, 64, 65, 75, 75, 75, 76, 77, 80, 92, 92, 92, 95, 95, 98, 104, 104, 109, 109, 111, 114, 119, 120, 130, 136, 163, 166, 184, 212, 215, 217, 218, 231, 242, 288, 296, 296, 298, 299, 300, 322, 322, 331, 333, 341, 344, 512, 512, 513, 526, 603, 604, 614, 619, 619, 656, 656, 661], "ζ = 1/4*": [-5, 23, 33, 37, 47, 56, 56, 62, 63, 65, 66, 72, 73, 75, 76, 80, 81, 87, 90, 91, 91, 96, 100, 102, 103, 112, 113, 114, 115, 118, 122, 127, 136, 154, 174, 184, 212, 214, 217, 218, 233, 239, 289, 294, 296, 296, 298, 299, 325, 325, 332, 332, 342, 343, 512, 512, 516, 524, 603, 604, 614, 619, 619, 639, 665, 668], "ζ = 1/2": [-24, -24, 38, 38, 54, 54, 57, 57, 66, 66, 70, 70, 75, 75, 76, 76, 82, 82, 91, 91, 101, 101, 102, 102, 111, 111, 116, 116, 117, 117, 121, 121, 136, 136, 185, 185, 213, 213, 218, 218, 236, 236, 289, 289, 296, 296, 300, 300, 326, 326, 331, 331, 342, 342, 512, 512, 522, 522, 603, 603, 614, 614, 619, 619, 673, 673]}, "(0, 0, ζ)": {"ζ = 0": [0, 0, 0, 49, 50, 50, 56, 59, 59, 59, 72, 75, 75, 75, 76, 77, 77, 92, 92, 92, 95, 95, 98, 104, 104, 109, 111, 112, 114, 114, 119, 136, 136, 166, 166, 185, 212, 215, 217, 217, 231, 242, 288, 296, 296, 298, 299, 300, 322, 322, 331, 331, 343, 344, 512, 512, 513, 526, 603, 604, 614, 614, 619, 656, 656, 670], "ζ = 1/4*": [32, 32, 49, 51, 52, 53, 53, 56, 56, 59, 71, 71, 72, 79, 79, 79, 79, 83, 83, 93, 100, 100, 101, 101, 110, 110, 112, 112, 118, 127, 129, 136, 136, 164, 164, 179, 213, 215, 216, 216, 232, 243, 288, 294, 298, 299, 299, 300, 322, 322, 329, 329, 343, 349, 513, 516, 516, 524, 602, 604, 611, 611, 625, 649, 649, 674], "ζ = 1/2": [45, 48, 48, 55, 55, 56, 57, 57, 57, 64, 64, 68, 68, 76, 76, 77, 85, 85, 92, 96, 99, 99, 99, 105, 112, 112, 116, 116, 117, 132, 136, 136, 146, 163, 163, 175, 213, 215, 215, 215, 234, 245, 288, 291, 298, 300, 303, 303, 321, 321, 328, 328, 344, 353, 512, 521, 521, 523, 601, 604, 607, 607, 631, 642, 642, 678]}}, "density_of_states": {"bin_width_cm-1": 40, "percent_of_modes": [3, 20, 20, 8, 3, 8, 1, 9, 9, 0, 0, 0, 4, 2, 0, 8, 4], "percent_imaginary": 0.3}, "mean_frequency_cm-1": null, "zero_point_energy_meV_per_atom": null, "vibrational_entropy_J_per_K_mol_atoms": null, "isochoric_heat_capacity_J_per_K_mol_atoms": null}, "ground_state": {"method": "r²SCAN+U", "program": "our DFT code", "energy_above_hull_meV_per_atom": 0, "magnetic_order": "ferromagnetic", "kind_of_order_is_decided_in_this_method": false}, "notes_on_the_results": {"notes": ["There are imaginary modes at 1 of the 6 wavevectors that were calculated. The lowest calculated mode is 24i cm⁻¹ at M. It has 58% of its kinetic energy on Rb and 42% on F, and moves the atoms mostly perpendicular to c. So the crystal would probably distort at 0 K, unless zero-point motion prevents it. Heat can make such a structure stable, which harmonic phonons can't show.", "The sums over the modes don't count as values, since they need every mode to be real. With every imaginary mode, which is 0.3% of all, taken as a real one of the same size, the sums over the zone give a mean frequency of 235 cm⁻¹, a zero-point energy of 43.6 meV per atom, and at 298 K an entropy of 32.7 and a heat capacity of 21.6 J/(K·mol of atoms). The lowest gap in the spectrum runs from 185 to 212 cm⁻¹.", "The forces are those of its calculated ferromagnetic order at 0 K.", "The remaining notes are on the crystal's structure and ground state.", "The magnetic order is undecided, since the lowest states are too close to rank with confidence."]}, "run_times": {"this_property": ["Our DFT code, r²SCAN+U single point (22 atoms, 64 k-points, spin-polarised): 43 s on 4 vCPUs (AMD EPYC).", "Our DFT code, r²SCAN+U single point, 52 runs (spin-polarised): from 21 s (22 atoms, 64 k-points) to 1.9 min (44 atoms, 32 k-points) on 16 vCPUs (AMD EPYC), summing to 44 min.", "Our DFT code, PBEsol+U single point (22 atoms, 24 k-points, spin-polarised): 14 s on 4 vCPUs (AMD EPYC).", "Our DFT code, PBEsol+U single point (22 atoms, 175 k-points, spin-polarised): 17 s on 16 vCPUs (AMD EPYC).", "Our DFT code, PBEsol+U relaxation (22 atoms, 24 k-points, spin-polarised, 4 steps): 25 s on 4 vCPUs (AMD EPYC).", "Our DFT code, PBEsol+U single point with band energies, 2 runs (22 atoms, 175 k-points, spin-polarised): 21 s (bands at 46 k-points) and 22 s (bands at 59 k-points) on 16 vCPUs (AMD EPYC).", "Our DFT code, PBEsol+U DFPT permittivity and Born charges with their ground state (22 atoms, 48 k-points, further k-points of its own for the field's response, spin-polarised): 34 s on 16 vCPUs (AMD EPYC).", "phonopy, phonon spectrum and thermal properties from given force constants (22 atoms): 3 s on 4 vCPUs (AMD EPYC).", "phonopy, phonon density of states from given force constants (22 atoms): 2 s on 4 vCPUs (AMD EPYC).", "phonopy, phonon dispersion from given force constants (22 atoms): 2 s on 4 vCPUs (AMD EPYC).", "Together these used 12 vCPU-hours."]}}